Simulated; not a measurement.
{"formula": "VFeRu2", "space_group": "P4/mmm", "property": "magnetocrystalline anisotropy and orbital moments", "method": {"name": "r²SCAN with spin–orbit coupling, in the projected form, by second variation, summed by tetrahedra", "program": "dft", "known_error": "On 20 ferromagnetic metals in our tests, given their measured structures and orders, it had the measured easy direction for 16 and the anisotropy constant within a factor of two for 10, but another order can reverse its sign. r²SCAN has no unique form for spins that can tilt. On 60 random magnets with small cells, in the DFT code but with smearing, older PAW data and coarser k-meshes, the spin–orbit part in its multicollinear form, which we trust less, differed from the projected form's by a median of 21%, and had the other sign for 6. In the projected form, second variation came within 10% of self-consistent runs for 56 of the 58 of those that had both."}, "notes": ["The anisotropy is for 0 K, and includes the dipolar energy. We haven't tested the orbital moments against measurements.", "The remaining notes are on the crystal's structure and ground state.", "r²SCAN can give a metal moments that are too large, or that the real one lacks, and can choose the wrong order."], "structure": {"cell": {"a": 2.996, "c": 5.91}, "sites": [["V", "1a", 0, 0, 0], ["Fe", "1b", 0, 0, 0.5], ["Ru", "2h", 0.5, 0.5, 0.2449]], "relaxed_in": "r²SCAN", "starting_structure": "a calculated one from the Alexandria database"}, "values": {"anisotropy_constant_MJ_per_m3": -1.39, "anisotropy_energy_meV_per_magnetic_atom": -0.46, "easy_plane_at_right_angles_to": "c", "direction_is_clear_of_the_k_point_error": true, "orbital_moments_μB": {"spins along c": {"Fe": 0.057, "Ru": 0.018}, "spins along a": {"Fe": 0.06, "Ru": 0.019}}}, "ground_state": {"method": "r²SCAN", "program": "dft", "energy_above_hull_meV_per_atom": 0, "magnetic_order": "antiferromagnetic"}, "notes_on_the_results": {"notes": ["In the calculated order, spins are parallel out to 4.24 Å, and opposed in all of the Fe–Fe pairs at 5.91 Å and in none at 5.99 Å. The real crystal's pattern can be another.", "Spin–orbit coupling is added to the collinear state by second variation. In r²SCAN the spin moments within atomic spheres are Fe ±3.39, Ru ±0.56 μB. The magnetic atoms are taken to be those of Fe.", "The spins lie in the plane at right angles to c. Along c they cost 0.46 meV per magnetic atom more, so K = −1.39 MJ/m³, to within about 0.02 from the k-points and how they are summed.", "In meV per magnetic atom, the energy along a less that along c is made of −0.273 from spin–orbit coupling in second variation with smearing, +0.013 from removing the smearing and −0.200 from the dipolar fields between the atoms (without a sample's shape). Half the change in each element's spin–orbit energy is V +0.002, Fe −0.051, Ru −0.216. That splits what two elements cause together equally between them, and would add up to the first part if second order were exact.", "Orbital moments are means over a site's atoms, projected on orthogonalised (Löwdin) atomic orbitals, in second variation, and positive where parallel to the atom's spin.", "The dipolar part is summed over the spin density of the run without spin–orbit coupling. It leaves out each atom's field on itself, taking an atom to be all the points that lie nearest to it.", "In its projected form, r²SCAN sees the spin density only along the direction that is being tested, so a tilt of the spins away from that direction has no exchange field.", "The finest k-mesh has 3,200 points. The directions' energies are summed on it by tetrahedra, which have no smearing but converge more slowly with the k-mesh. The density, the spin and orbital moments and the elements' shares have a Gaussian smearing of 0.1 eV. The PAW data and the cutoff, of 561 eV, are the defaults of the DFT code."]}, "run_times": {"this_property": ["r²SCAN single point (8 atoms, 400 k-points, spin-polarised): 18 s on 4 vCPUs (Intel Xeon).", "NumPy and SciPy, dipolar sum over the spin density: 4 s on 4 vCPUs (Intel Xeon).", "r²SCAN single point with force-theorem magnetic anisotropy, continued from the converged state (8 atoms, 400 k-points, 3,200-point k-mesh for the non-self-consistent bands, spin-polarised): 3.3 min on 4 vCPUs (Intel Xeon).", "Together these used 15 vCPU-minutes."]}}